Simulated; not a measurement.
{"formula": "RbGe", "space_group": "I4_1/acd", "property": "relaxed structure and formation energy", "method": {"name": "r²SCAN", "program": "dft", "known_error": "On alloys and other crystals with few anions or none in our tests, it missed measured formation enthalpies by 0.05 eV per atom and volumes by 1.5% on average. Its competing phases and elements may have used any of our builds. Put on one zero, their energies agreed within 0.13 meV per atom in nine of ten, but about one magnetic run in fifty ended in another state."}, "notes": ["A learned potential took the relaxation's first steps, and DFT finished it. No distortion of lower symmetry was looked for, except any that an order of spins or orbitals brings, so the crystal may be unstable against one.", "The hull is built from a list of measured and predicted phases of these elements, in the same method. Most of those were relaxed by a learned potential and then loosely by DFT, which in a few left the potential's cell as it was.", "A label such as Rb1 counts that element's sites, in the structure's order.", "The formation energy is relative to bcc Rb and diamond Ge.", "A real form can lie above another if it is made at high pressure or temperature. DFT can also misrank two forms, as r²SCAN puts rutile above anatase, and hcp Co above bcc.", "The gap in r²SCAN is typically 20 to 30% too narrow, by our tests."], "values": {"formation_energy_eV_per_atom": -0.267, "energy_above_hull_meV_per_atom": 10, "cohesive_energy_eV_per_atom": 2.58, "band_gap_eV": 1.31, "gap_is_direct": false, "least_direct_gap_eV": 1.54, "density_g_per_cm3": 3.77, "volume_Å3_per_atom": 34.8, "magnetic_order": "none", "dimensions_of_bonding": 3, "is_polar": false, "nearest_neighbours_Å": {"Ge–Ge": 2.57, "Rb–Ge": 3.65}, "neighbours": {"Rb1": "8 Ge at 3.67 to 3.80 Å and 4 Rb (2 at 3.75 and 2 at 3.97 Å)", "Rb2": "6 Ge (2 at 3.65, 2 at 3.68 and 2 at 3.82 Å) and 5 Rb (2 at 3.75, 1 at 3.79 and 2 at 3.97 Å)", "Ge": "3 Ge (2 at 2.57 and 1 at 2.58 Å) and 7 Rb at 3.65 to 3.82 Å"}, "lowest_mixture_of_other_formulas": [{"formula": "Rb3Ge4", "space_group": "Immm", "share_of_atoms": 0.875, "formation_energy_eV_per_atom": -0.184, "structure_is_from": "Alexandria"}, {"formula": "Rb", "share_of_atoms": 0.125}], "energy_above_that_mixture_meV_per_atom": -106}, "measured": ["Measured on RbGe (cubic, P-43n): density 3.63 g/cm³.", "Measured on RbGe (cubic, P-43n): density 3.66 g/cm³ (X-ray density).", "Measured on RbGe (P-43n): volume 35.92 Å³/atom (296 K, diffraction)."], "structure": {"origin_choice": 2, "cell": {"a": 11.1, "c": 18.075}, "sites": [["Rb", "16e", 0.143, 0, 0.25], ["Rb", "16f", 0.1208, 0.3708, 0.125], ["Ge", "32g", 0.0611, 0.1513, 0.425]], "relaxed_in": "r²SCAN", "before_relaxation": {"source": "a calculated one from the Materials Project", "space_group": "I4_1/acd", "origin_choice": 2, "cell": {"a": 11.11, "c": 18.055}, "sites": [["Rb", "16e", 0.1426, 0, 0.25], ["Rb", "16f", 0.121, 0.371, 0.125], ["Ge", "32g", 0.06, 0.1508, 0.4252]]}}, "notes_on_the_results": {"notes": ["The crystal lies 10 meV per atom above another structure of this formula, a measured one (COD 8102918) in space group P-43n. That structure has a formation energy of −0.277 eV per atom and 36.8 Å³ per atom, and is listed with 64 atoms in its primitive cell. On its own mesh of k-points, that structure's gap is 1.4 eV in r²SCAN.", "The relaxed crystal is itself among the listed phases, one from the Materials Project, and the Materials Project or the COD lists a sample in its space group.", "No moments survive from a start with parallel spins.", "The band gap is indirect, from Γ to a point near k = (0.48, 0.48, 0). The least direct gap lies at Γ. Here k is in the reciprocal axes of the conventional cell."]}, "run_times": {"relaxation_and_ground_state": ["The learned potential PET-MAD, first guess at the structure, which DFT may not use (32 atoms): 13 s on 4 vCPUs (AMD EPYC).", "r²SCAN single point (32 atoms, 2×2×2 k-mesh, spin-polarised): 44 s on 4 vCPUs (AMD EPYC).", "r²SCAN single point (32 atoms, 32 k-points): 8 s on 16 vCPUs (AMD EPYC).", "r²SCAN relaxation (32 atoms, 2×2×2 k-mesh, 5 steps): 20 s on 16 vCPUs (Intel Xeon).", "r²SCAN single point with band energies, 3 runs (32 atoms, 2×2×2 k-mesh): from 6 s (bands at 5 k-points) to 24 s (bands at 32 k-points) on 16 vCPUs (AMD EPYC), summing to 42 s.", "Together these used 22 vCPU-minutes."]}}